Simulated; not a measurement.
{"formula": "Al2S3", "space_group": "R-3c", "property": "infrared spectrum", "method": {"name": "r²SCAN, from the harmonic vibrations at Γ and the Born charges", "program": "dft", "known_error": "In our tests of r²SCAN on 200 measured infrared and Raman lines of 41 crystals, half of the frequencies were within 1.6% and nine in ten within 7%, soft ones worst, but no intensity was compared with a measurement."}, "notes": ["By symmetry, the optical modes are 2A1g + 5Eg, seen in Raman spectra alone; 2A2u + 4Eu, seen in infrared spectra alone; and 2A1u + 3A2g, seen in neither.", "Only a few kinds of bond are examined in naming a mode's motion, so it may also stretch others.", "The lines are at their harmonic, transverse frequencies. Stability away from Γ wasn't calculated. Intensities are areas, averaged over directions and for a mole of the formula as it's written. A relative one has the largest as 100, and is null where symmetry forbids the line. Brackets give the direction of the field that is absorbed. Only the main shares of the kinetic energy are given.", "The remaining notes are on the crystal's structure and ground state.", "A real form can lie above another if it is made at high pressure or temperature. DFT can also misrank two forms, as r²SCAN puts rutile above anatase, and hcp Co above bcc.", "The gap in r²SCAN is typically 20 to 30% too narrow, by our tests."], "caution": "The crystal's structure or ground state is in some doubt; see the notes after the results.", "structure": {"cell": {"a": 6.04, "c": 16.372}, "sites": [["Al", "12c", 0, 0, 0.1514], ["S", "18e", 0.3066, 0, 0.25]], "relaxed_in": "r²SCAN", "starting_structure": "a calculated one from the Materials Project"}, "values": {"infrared_active_lines": 6, "strongest_line_cm-1": 359, "its_intensity_km_per_mol": 1654, "total_intensity_km_per_mol": 3843, "highest_polar_longitudinal_frequency_cm-1": 487, "lines": [{"frequency_cm-1": 174, "symmetry": "A2g", "relative_intensity": null, "raman_active": false, "kinetic_energy": "Al 72%, S 28%"}, {"frequency_cm-1": 191, "symmetry": "Eg", "relative_intensity": null, "raman_active": true, "kinetic_energy": "S 81%, Al 19%"}, {"frequency_cm-1": 204, "symmetry": "A1g", "relative_intensity": null, "raman_active": true, "kinetic_energy": "Al 77%, S 23%"}, {"frequency_cm-1": 216, "symmetry": "Eg", "relative_intensity": null, "raman_active": true, "kinetic_energy": "Al 61%, S 39%"}, {"frequency_cm-1": 226, "symmetry": "Eu (⊥ c)", "relative_intensity": 13, "raman_active": false, "kinetic_energy": "Al 52%, S 48%"}, {"frequency_cm-1": 226, "symmetry": "A2u (∥ c)", "relative_intensity": 27, "raman_active": false, "kinetic_energy": "S 67%, Al 33%"}, {"frequency_cm-1": 256, "symmetry": "Eu (⊥ c)", "relative_intensity": 0, "raman_active": false, "kinetic_energy": "S 68%, Al 32%"}, {"frequency_cm-1": 257, "symmetry": "Eg", "relative_intensity": null, "raman_active": true, "kinetic_energy": "S 93%"}, {"frequency_cm-1": 306, "symmetry": "A2g", "relative_intensity": null, "raman_active": false, "kinetic_energy": "S 75%, Al 25%"}, {"frequency_cm-1": 309, "symmetry": "A2u (∥ c)", "relative_intensity": 52, "raman_active": false, "kinetic_energy": "S 69%, Al 31%", "motion": "stretches Al–S"}, {"frequency_cm-1": 338, "symmetry": "Eu (⊥ c)", "relative_intensity": 40, "raman_active": false, "kinetic_energy": "S 76%, Al 24%", "motion": "stretches Al–S"}, {"frequency_cm-1": 346, "symmetry": "A1u", "relative_intensity": null, "raman_active": false, "kinetic_energy": "S 98%"}, {"frequency_cm-1": 359, "symmetry": "Eu (⊥ c)", "relative_intensity": 100, "raman_active": false, "kinetic_energy": "Al 55%, S 45%", "motion": "stretches Al–S"}, {"frequency_cm-1": 360, "symmetry": "A1g", "relative_intensity": null, "raman_active": true, "kinetic_energy": "S 77%, Al 23%", "motion": "stretches Al–S"}, {"frequency_cm-1": 364, "symmetry": "Eg", "relative_intensity": null, "raman_active": true, "kinetic_energy": "Al 93%", "motion": "stretches Al–S"}, {"frequency_cm-1": 379, "symmetry": "A2g", "relative_intensity": null, "raman_active": false, "kinetic_energy": "S 98%"}, {"frequency_cm-1": 407, "symmetry": "A1u", "relative_intensity": null, "raman_active": false, "kinetic_energy": "Al 98%", "motion": "stretches Al–S"}, {"frequency_cm-1": 411, "symmetry": "Eg", "relative_intensity": null, "raman_active": true, "kinetic_energy": "S 80%, Al 20%", "motion": "stretches Al–S"}]}, "ground_state": {"method": "r²SCAN", "program": "dft", "energy_above_hull_meV_per_atom": 38, "magnetic_order": "none"}, "notes_on_the_results": {"notes": ["The Born charges, as means over directions and each element's atoms, are 3.34 for Al and −2.23 for S. A line's dipole needn't follow from the mean Born charges, since their principal values run from −2.80 to −1.60 for S.", "The remaining notes are on the crystal's structure and ground state.", "The crystal lies 38 meV per atom above another structure of this formula, one from the Materials Project in space group I4_1/amd."]}, "run_times": {"this_property": ["r²SCAN DFPT Γ-point phonons, permittivity and Born charges with their ground state (10 atoms, 4×4×4 k-mesh, further k-points of its own for the field's response): 15 s on 16 vCPUs (AMD EPYC)."]}}